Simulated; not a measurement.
{"formula": "PbPdBr6", "space_group": "C2/c", "property": "Bader charges", "method": {"name": "r²SCAN+rVV10, with Bader's analysis of the density", "program": "our DFT code", "known_error": "In our tests on over 100 crystals, our DFT code's and VASP's mean charges of an element differed by 0.01 e in the median, and by about 0.3 e at most, in perchlorates, where our DFT code's match a calculation with all the electrons."}, "notes": ["A Bader charge is not an oxidation state: in a salt it's usually smaller, and in an alloy it also counts how the atoms share the space.", "Our own script averages the atoms' charges, and gives any maximum of the density on a bond between two like atoms of a non-metal or metalloid to those atoms.", "The values leave out spin–orbit coupling.", "The remaining notes are on the crystal's structure and ground state.", "In our tests on compounds of Rh, Ir, Pd, Pt or Au with oxygen or a halogen, the gap in r²SCAN+rVV10 was typically 30 to 50% narrower than HSE06's, which may itself be too wide."], "caution": "The crystal's structure or ground state is in some doubt; see the notes after the results.", "structure": {"cell": {"a": 9.701, "b": 9.085, "c": 10.612, "beta": 87.88}, "sites": [["Pb", "4e", 0, 0.0688, 0.25], ["Pd", "4c", 0.25, 0.25, 0], ["Br", "8f", 0.009, 0.3162, 0.0646], ["Br", "8f", 0.1985, 0.2805, 0.774], ["Br", "8f", 0.1867, 0.0142, 0.4973]], "relaxed_in": "r²SCAN+rVV10", "starting_structure": "a calculated one from the Alexandria database"}, "values": {"mean_charges_e": {"Pb": 1.24, "Pd": 0.7, "Br": -0.32}, "mean_basin_volumes_Å3": {"Pb": 24.5, "Pd": 14.1, "Br": 32.5}}, "ground_state": {"method": "r²SCAN+rVV10", "program": "our DFT code", "energy_above_hull_meV_per_atom": 8, "magnetic_order": "none"}, "notes_on_the_results": {"notes": ["The remaining notes are on the crystal's structure and ground state.", "The crystal's relaxation moved far from the starting structure.", "The crystal lies 8 meV per atom above another structure of this formula, one from our own calculations in space group P4_2/m."]}, "run_times": {"this_property": ["Our DFT code, r²SCAN+rVV10 single point with Bader charges (16 atoms, 96 k-points): 20 s on 16 vCPUs (Intel Xeon)."]}}